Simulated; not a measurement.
{"formula": "Sr2BiCuO6", "space_group": "C2/m", "property": "relaxed structure and formation energy", "method": {"name": "r²SCAN", "program": "dft", "known_error": "On oxides and halides in our tests, it missed measured formation enthalpies by 0.07 eV per atom and volumes by 1% on average. Its competing phases and elements may have used any of our builds. Put on one zero, their energies agreed within 0.13 meV per atom in nine of ten, but about one magnetic run in fifty ended in another state."}, "notes": ["The values with spin–orbit coupling rest on a further run, with no atom moved. All the others leave it out. In our tests on four compounds of Pb, formation energies lay 0.12 eV per atom below measured enthalpies on average without the coupling, and 0.03 below with it.", "The hull is built from a list of measured and predicted phases of these elements, in the same method. Most of those were relaxed by a learned potential and then loosely by DFT, which in a few left the potential's cell as it was.", "In our tests the cohesive energies of 22 transition metals missed by 0.4 eV per atom on average, and a compound carries its elements' errors in proportion.", "Without spin–orbit coupling, which lowers free atoms of Tl, Pb, Bi and Po, the cohesive energy is too high.", "A label such as O1 counts that element's sites, in the structure's order.", "The formation energy is relative to fcc Sr (ferromagnetic in r²SCAN, unlike the real metal; the moments lower that metal by about 8 meV per Sr atom), rhombohedral Bi, fcc Cu and O₂ molecules.", "In our tests on oxides and fluorides of Cu or Ag that is beyond divalent, the gap in r²SCAN was typically 45 to 65% narrower than HSE06's, which may itself be too wide."], "structure": {"cell": {"a": 11.239, "b": 5.442, "c": 5.128, "beta": 115.25}, "sites": [["Sr", "4i", 0.2577, 0, 0.7921], ["Bi", "2a", 0, 0, 0], ["Cu", "2d", 0, 0.5, 0.5], ["O", "4i", 0.1963, 0, 0.2717], ["O", "8j", 0.0665, 0.2679, 0.7847]], "relaxed_in": "r²SCAN", "before_relaxation": {"source": "a calculated one from the Alexandria database", "space_group": "C2/m", "cell": {"a": 11.527, "b": 5.514, "c": 5.136, "beta": 114.53}, "sites": [["Sr", "4i", 0.2573, 0, 0.7934], ["Bi", "2a", 0, 0, 0], ["Cu", "2d", 0, 0.5, 0.5], ["O", "4i", 0.1948, 0, 0.2728], ["O", "8j", 0.0705, 0.2683, 0.7863]]}}, "values": {"formation_energy_eV_per_atom": -1.797, "energy_above_hull_meV_per_atom": 60, "cohesive_energy_eV_per_atom": 4.48, "band_gap_eV": 0.97, "gap_is_direct": false, "least_direct_gap_eV": 1.42, "density_g_per_cm3": 6.37, "volume_Å3_per_atom": 14.18, "magnetic_order": "none", "formation_energy_with_spin_orbit_eV_per_atom": -1.751, "band_gap_with_spin_orbit_eV": 0.98, "least_direct_gap_with_spin_orbit_eV": 1.42, "dimensions_of_bonding": 3, "is_polar": false, "nearest_neighbours_Å": {"Cu–O": 1.83, "Bi–O": 2.05, "Sr–O": 2.45}, "neighbours": {"Sr": "8 O at 2.45 to 2.82 Å", "Bi": "6 O (2 at 2.05 and 4 at 2.15 Å) [BiO₆ octahedron, angles 81 to 99°]", "Cu": "4 O at 1.83 Å [CuO₄ square]", "O1": "1 Bi at 2.05 Å and 4 Sr (1 at 2.45, 2 at 2.81 and 1 at 2.82 Å)", "O2": "1 Cu at 1.83 Å, 1 Bi at 2.15 Å (Cu–O–Bi 140°) and 2 Sr at 2.56 and 2.58 Å"}, "shortest_distances_of_other_pairs_Å": {"Sr–Bi": 3.49, "Sr–Cu": 3.49, "Sr–Sr": 3.51, "Bi–Cu": 3.74}, "lowest_mixture_of_other_formulas": [{"formula": "Sr4Bi2O9", "space_group": "P2_1/c", "share_of_atoms": 0.375, "formation_energy_eV_per_atom": -2.206, "structure_is_by_analogy": true}, {"formula": "SrCu2O4", "space_group": "I4_1/a", "share_of_atoms": 0.35, "formation_energy_eV_per_atom": -1.467, "structure_is_by_analogy": true}, {"formula": "Sr2Bi2O7", "space_group": "Imma", "share_of_atoms": 0.275, "formation_energy_eV_per_atom": -1.875, "structure_is_by_analogy": true}], "energy_above_that_mixture_meV_per_atom": 60}, "notes_on_the_results": {"notes": ["DFT reaches this structure both by itself and after a learned potential has taken the relaxation's first steps. No distortion of lower symmetry was looked for, except any that an order of spins or orbitals brings, so the crystal may be unstable against one.", "Through its 8 O, Sr shares faces with 2 Sr and 1 Bi, edges with 2 Sr, 2 Bi and 1 Cu, and corners with 4 Sr, 1 Bi and 2 Cu. Through its 6 O, Bi shares faces with 2 Sr, edges with 4 Sr, and corners with 2 Sr and 4 Cu. Through its 4 O, Cu shares edges with 2 Sr, and corners with 4 Sr and 4 Bi.", "Another structure of this formula, one from the Materials Project in space group Fm-3m, lies 35 meV per atom above the crystal.", "No moments survive from a start with parallel spins.", "The band gap is indirect, from the zone-boundary point k = (1, 0, 0) to a point near k = (0, 0.43, 0.5). The least direct gap lies at the zone-boundary point k = (0.5, 0.5, −0.5). Here k is in the reciprocal axes of the conventional cell."]}, "run_times": {"relaxation_and_ground_state": ["The learned potential PET-MAD, first guess at the structure, which DFT may not use (10 atoms): 14 s on 4 vCPUs (AMD EPYC).", "r²SCAN single point, 5 runs (10 atoms): from 11 s (96 k-points) to 19 s (288 k-points) on 4 vCPUs (AMD EPYC), summing to 78 s.", "r²SCAN relaxation, 2 runs (10 atoms): 8 s (135 k-points, 8 steps) and 8 s (128 k-points, 2 steps) on 16 vCPUs (AMD EPYC).", "r²SCAN relaxation (10 atoms, 60 k-points, 5 steps): 16 s on 4 vCPUs (AMD EPYC).", "r²SCAN single point with band energies (10 atoms, 180 k-points, bands at 243 k-points): 12 s on 16 vCPUs (AMD EPYC).", "r²SCAN single point with band energies, 2 runs (10 atoms, 180 k-points): 14 s (bands at 42 k-points) and 16 s (bands at 15 k-points) on 4 vCPUs (AMD EPYC).", "r²SCAN+SOC single point with band energies (10 atoms, 96 k-points, bands at 13 k-points): 9 s on 16 vCPUs (AMD EPYC).", "Together these used 19 vCPU-minutes."]}}